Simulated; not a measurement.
{"formula": "Cd4Te3Se", "space_group": "Pmm2", "property": "point defect", "of": {"defect": "Cd vacancy", "site": ["Cd", "1a", 0, 0, 0]}, "method": {"name": "HSE06 supercell at one k-point, with the atoms held where r²SCAN+rVV10 left them after a search in PBEsol, and corrected for its size", "program": "VASP 6.6.1, with our DFT code for the band gap and the permittivities, and pydefect 0.10.1 for the correction", "known_error": "This sort of defect wasn't checked systematically, but donors' levels deeper than 0.1 eV were 0.3 eV from measured ones on average, and anion vacancies' 0.5 eV; it binds localised holes less deeply than our study in r²SCAN, by up to 2 eV in the widest gaps."}, "notes": ["Charges from +4 to −2 were calculated, in a supercell of 48 atoms whose images lie 11.1 Å apart. There, at one mean-value k-point, away from Γ, VASP relaxed 38 defect structures with PBEsol, and then, with r²SCAN+rVV10, the best at each charge that the defect held. A relaxation stops, often at its first step in the second functional, once it is predicted to gain under 4 meV more in the first or 8 meV in the second, and that gain is counted. One that runs out of steps may have up to 50 meV left. The size correction (after Kumagai and Oba) uses a static permittivity of 10.4 to 10.5 by axis. Of three sites it is on the one that is lowest at a charge of −2, by 0.02 and 0.03 eV in PBEsol. Its other charges were started only there, and on another site its levels may differ.", "The remaining notes are on the crystal's structure and ground state.", "Without spin–orbit coupling, a narrow gap in r²SCAN+rVV10 of a compound of Sb, Te, Hg or Tl can be too wide as well as too narrow.", "With spin–orbit coupling a gap in r²SCAN+rVV10 is usually too narrow, so it needn't be nearer the real one than the gap without."], "caution": "Some of these results are doubtful; see the notes after them.", "values": {"host_band_gap_eV": 1.39, "stable_charges": [2, 0, -2], "further_charges_may_be_stable": true, "transition_levels": [{"charges": "+2/0", "above_valence_band_eV": 0.3, "below_conduction_band_eV": 1.1}, {"charges": "0/-2", "above_valence_band_eV": 0.64, "below_conduction_band_eV": 0.76}]}, "structure": {"cell": {"a": 4.538, "b": 9.084, "c": 6.394}, "sites": [["Cd", "1a", 0, 0, 0], ["Cd", "1b", 0, 0.5, 0.0353], ["Cd", "2h", 0.5, 0.2618, 0.5], ["Te", "1c", 0.5, 0, 0.2603], ["Te", "2g", 0, 0.2581, 0.7595], ["Se", "1d", 0.5, 0.5, 0.2581]], "relaxed_in": "r²SCAN+rVV10", "starting_structure": "a calculated one from the Materials Project"}, "ground_state": {"method": "r²SCAN+rVV10", "program": "our DFT code", "energy_above_hull_meV_per_atom": 8, "magnetic_order": "none"}, "notes_on_the_results": {"notes": ["VASP then ran HSE06 on six of the defect's structures and on the perfect cell, with the atoms held. Those are the states that were stable in r²SCAN or might become so. The valence-band top is the perfect cell's highest level, moved by r²SCAN's step from its k-point to the true top, and the gap of 1.4 eV is HSE06's by our DFT code. These values leave out spin–orbit coupling, which narrows the ground state's gap by 0.21 eV.", "A hybrid can put a charge's structures and spins in another order than r²SCAN+rVV10 does, and tends to favour bonds between anions. So any other one that r²SCAN+rVV10 had relaxed was to be repeated too, if by r²SCAN+rVV10's differences of energy it would come within 0.2 eV of being stable in HSE06, within 0.5 eV at a charge that HSE06 hadn't yet run, or within 0.8 eV where it has more such bonds than r²SCAN+rVV10's choice. That added three runs, at a charge of +2, +1 and 0. For the charge of +2, a state with one more such bond lies 0.10 eV below the first one that HSE06 ran, and takes its place. r²SCAN+rVV10 had put it about as low as its own choice. One further state at a charge of +1 was left out, since r²SCAN+rVV10 holds its carriers only loosely. It may be stable all the same.", "As the Fermi level rises through the gap, the defect's charge goes from +2 to 0, then −2. (+2/0) lies 0.30 eV above the valence-band top and 1.10 eV below the conduction-band bottom. It takes more than one electron at once, and there the charge +1 lies at most 0.30 eV higher (which is what a free hole adds to the charge of 0), so the size of any negative U isn't known. (0/−2) lies 0.64 eV above the valence-band top and 0.76 eV below the conduction-band bottom. It takes more than one electron at once, but there the charge −1 lies 0.09 eV higher, so near that a negative U isn't shown.", "Counting from the valence-band top, the study from r²SCAN+rVV10's energies, in the same gap, has (+2/0) at 0.12 eV; (0/−1) unsettled at 0.33 eV; (−1/−2) at 0.66 eV. That study's energy at a charge of −1 isn't plain r²SCAN's, whose self-interaction tends to spread a carrier. The trapped hole's energy is taken from its orbital, as calculated in the same structure without that carrier.", "At a charge of −2, its 4 nearest Te (at first 2.81 Å away) move about 0.3 Å inwards. At a charge of 0, its 4 nearest Te (at first 2.81 Å away) move by 0.3 to 0.7 Å inwards, and two Te have formed a bond of 2.82 Å. At a charge of +2, one Te atom nearby moves 3.4 Å, into the empty site, and then has 3 Te at 2.89 to 2.95 Å.", "With self-interaction taken out, the study in r²SCAN traps a hole 0.66 eV from the valence-band top, at a charge of −1. Methods can differ by half an eV or more on such a carrier, even on one structure.", "At a charge of 0 at least one starting structure didn't settle, or rearranged the whole cell, and is left out. At a charge of 0 or above, the vacancy's holes can bond the anions around it in many ways. So further starting structures brought those anions together, or moved one towards the empty site. The most promising new structures, if any, were also relaxed in r²SCAN+rVV10, and count where it finds them clearly lower. A still lower one isn't ruled out. That near the valence-band top, and at so high a charge, (+2/0) may not lie in the gap at all, given the error of the correction for the cell's size.", "At a charge of +2 it has in effect become Te on Cd's site beside a vacancy of Te. No barrier to that change was calculated, so a plain vacancy may persist, with other levels. Only the nearest neighbours are listed, so longer bonds may be left out."]}, "run_times": {"this_property": ["Our DFT code, r²SCAN single point, 2 runs (8 atoms): 12 s (36 k-points) and 19 s (140 k-points) on 4 vCPUs.", "Our DFT code, r²SCAN single point with band energies, 3 runs (8 atoms): from 8 s (36 k-points, bands at 4 k-points) to 22 s (36 k-points, bands at 78 k-points) on 4 vCPUs, summing to 50 s.", "Our DFT code, HSE06 single point with band energies (8 atoms, 72 k-points, bands at 1 k-point): 98 s on 16 vCPUs (AMD EPYC).", "Our DFT code, r²SCAN DFPT Γ-point phonons, permittivity and Born charges with their ground state (8 atoms, 96 k-points, 350-point k-mesh for the density and further k-points of its own for the field's response): 18 min on 4 vCPUs (Intel Xeon 6975P-C).", "pydefect, finite-size charge corrections, 47 runs: 2 to 6 s each on 4 vCPUs (AMD EPYC), summing to 2.0 min.", "Its runs, timed or not, include those on the perfect crystal, and the semilocal search for the defect's structures."]}}